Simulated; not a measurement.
{"formula": "Na6Si3OS8", "space_group": "P2_1/c", "property": "relaxed structure and ground state", "method": {"name": "MS2", "program": "VASP 6.6.1", "in_general": "The crystal is relaxed with density functional theory in VASP, a plane-wave PAW code, using MS2, a meta-GGA functional, with spin. DFT starts from a learned potential's guess (PET-MAD or PET-OMat) where that lies near the starting structure, and from the starting structure too where the guess goes far. A few collinear magnetic orders are tried wherever a moment survives, and the relaxation keeps the starting symmetry unless such an order lowers it. All this is at 0 K, for perfectly ordered crystals, without zero-point energy, spin–orbit coupling, a Hubbard U or long-range dispersion forces. VASP gives the energies, forces and stresses, and our own optimiser moves the atoms and the cell, with the stress corrected for the finite cutoff. In our tests, runs on one structure settled in states up to 0.17 eV per atom apart, and volumes were up to 8% too small."}, "structure": {"cell": {"a": 6.792, "b": 14.294, "c": 17.44, "beta": 111.92}, "sites": [["Na", "4e", 0.0094, 0.0755, 0.0867], ["Na", "4e", 0.0697, 0.6532, 0.864], ["Na", "4e", 0.0999, 0.1866, 0.324], ["Na", "4e", 0.2709, 0.0621, 0.5262], ["Na", "4e", 0.3465, 0.5014, 0.2919], ["Na", "4e", 0.4585, 0.1736, 0.9866], ["Si", "4e", 0.1901, 0.646, 0.6506], ["Si", "4e", 0.3032, 0.6429, 0.1241], ["Si", "4e", 0.4918, 0.2325, 0.177], ["O", "4e", 0.1846, 0.7416, 0.1288], ["S", "4e", 0.0865, 0.538, 0.1232], ["S", "4e", 0.1043, 0.1168, 0.8438], ["S", "4e", 0.2135, 0.2467, 0.074], ["S", "4e", 0.2447, 0.6761, 0.3412], ["S", "4e", 0.2871, 0.5615, 0.5741], ["S", "4e", 0.4144, 0.1415, 0.2618], ["S", "4e", 0.4146, 0.6353, 0.0287], ["S", "4e", 0.4338, 0.6285, 0.7739]], "relaxed_in": "MS2", "starting_structure": "a measured one from the Crystallography Open Database", "before_relaxation": {"space_group": "P2_1/c", "cell": {"a": 6.801, "b": 14.341, "c": 17.514, "beta": 112.29}, "sites": [["Na", "4e", 0.0116, 0.0765, 0.0881], ["Na", "4e", 0.0699, 0.6512, 0.8616], ["Na", "4e", 0.1075, 0.186, 0.327], ["Na", "4e", 0.2742, 0.0625, 0.5278], ["Na", "4e", 0.3455, 0.5009, 0.2918], ["Na", "4e", 0.4573, 0.1704, 0.9873], ["Si", "4e", 0.1939, 0.6462, 0.6509], ["Si", "4e", 0.3045, 0.6436, 0.1243], ["Si", "4e", 0.4916, 0.2331, 0.1772], ["O", "4e", 0.186, 0.7423, 0.1277], ["S", "4e", 0.0889, 0.539, 0.1229], ["S", "4e", 0.0972, 0.1156, 0.8424], ["S", "4e", 0.2138, 0.2475, 0.0738], ["S", "4e", 0.2456, 0.6774, 0.3407], ["S", "4e", 0.2883, 0.5613, 0.5746], ["S", "4e", 0.4139, 0.1415, 0.2609], ["S", "4e", 0.4199, 0.6358, 0.0308], ["S", "4e", 0.4365, 0.6293, 0.7738]]}}, "values": {"volume_Å3_per_atom": 21.82, "density_g_per_cm3": 2.09, "formation_energy_eV_per_atom": -1.294, "band_gap_eV": 4.17, "least_direct_gap_eV": 4.28, "magnetic_order": "none"}, "measured": ["The calculation began from the structure of COD 7044187 (Wu et al., Dalton Trans., 2017, doi:10.1039/C7DT03125D)."], "notes_on_the_results": {"notes": ["Relaxed Na₆Si₃OS₈: space group P2_1/c, 72 atoms in the primitive cell, 21.82 Å³ per atom, 2.09 g/cm³", "Neighbours: Na1 has 6 S at 2.78 to 3.39 Å [NaS₆ octahedron, uneven bonds, angles 65 to 104°]. Na2 has 6 S (4 at 2.81 to 2.97 and 2 at 3.41 Å) [1 more S at 4.02 Å]. Na3 has 1 O at 2.49 Å, 5 S (4 at 2.80 to 2.96 and 1 at 3.42 Å) and 2 Si at 3.23 and 3.25 Å. Na4 has 6 S (5 at 2.84 to 2.98 and 1 at 3.44 Å) and 1 Si at 3.36 Å. Na5 has 6 S at 2.74 to 2.94 Å [NaS₆ octahedron, angles 72 to 106°]. Na6 has 5 S at 2.84 to 2.93 Å [distorted NaS₅ square pyramid]. Si1 and Si2 have 1 O at 1.64 to 1.65 Å and 3 S at 2.07 to 2.19 Å [SiOS₃ tetrahedron, angles 104 to 117°]. Si3 has 4 S at 2.08 to 2.18 Å [SiS₄ tetrahedron, angles 105 to 117°]. O has 2 Si at 1.64 and 1.65 Å (152° apart) and 1 Na at 2.49 Å. S1 and S4 have 1 Si at 2.09 to 2.10 Å and 5 Na at 2.80 to 2.97 Å. S2 has 1 Si at 2.08 Å and 5 Na (3 at 2.74 to 2.86 and 2 at 3.21 to 3.41 Å). S3 and S5 have 1 Si at 2.08 Å and 4 Na at 2.78 to 2.92 Å. S6 has 2 Si at 2.18 and 2.19 Å (105° apart) and 3 Na (1 at 2.81, 1 at 2.94 and 1 at 3.39 Å). S7 has 1 Si at 2.07 Å and 5 Na (4 at 2.85 to 2.98 and 1 at 3.42 Å). S8 has 2 Si at 2.15 and 2.18 Å (105° apart) and 3 Na (1 at 2.88, 1 at 3.41 and 1 at 3.44 Å). The shortest Si–Si distance is 3.19 Å and Na–Na 3.58 Å.", "Formation energy: −1.294 eV per atom, from bcc Na (space group Im-3m), Si (space group Fd-3m), O₂ molecules and orthorhombic S₈ (space group Fddd).", "Magnetism: no moments survive from a start with parallel spins.", "Band gap (MS2): 4.17 eV, indirect, from the zone-boundary point k = (0.5, 0, 0) to Γ. The least direct gap is 4.28 eV, at Γ. Here k is in the reciprocal axes of the conventional cell."]}, "run_times": {"this_calculation": ["The learned potential PET-MAD, first guess at the structure, which DFT may not use (72 atoms): 26 s on 4 vCPUs (AMD EPYC).", "VASP, MS2 single point, 2 runs (72 atoms): 18 min (4 k-points, spin-polarised, light settings) and 25 min (16 k-points) on 16 vCPUs (AMD EPYC).", "The learned potential PET-OMat, finite-difference Hessian to precondition DFT's relaxation (72 atoms): 35 s on 4 vCPUs (AMD EPYC).", "VASP, MS2 relaxation (72 atoms, 4 k-points, 10 steps): 65 min on 32 vCPUs (AMD EPYC).", "VASP, MS2 single point with band energies (72 atoms, 8 k-points, bands at 62 k-points): 55 min on 32 vCPUs (AMD EPYC).", "Together these used 75 vCPU-hours."]}}